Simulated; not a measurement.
{"formula": "TaRh4Zn3", "space_group": "P4/mmm", "property": "plasma frequency and Fermi velocity", "method": {"name": "r²SCAN", "program": "The DFT code and BoltzTraP2 26.3.1", "known_error": "In our tests on 28 metals, its plasma frequencies missed the measured ones by 13% in the median and were mostly too high, most of all in the magnets Fe and FeSn, at 1.7 and 2.6 times the measured."}, "notes": ["BoltzTraP2 interpolated the bands from 180 irreducible k-points. The sums over the Fermi surface are at 300 K, without spin–orbit coupling. The plasma frequency is Drude's, unscreened. All electrons are taken to have one mean free path λ, which isn't calculated. Correlations that make electrons heavier are left out."], "structure": {"cell": {"a": 4.27, "c": 6.087}, "sites": [["Ta", "1a", 0, 0, 0], ["Rh", "4i", 0, 0.5, 0.2531], ["Zn", "1b", 0, 0, 0.5], ["Zn", "1c", 0.5, 0.5, 0], ["Zn", "1d", 0.5, 0.5, 0.5]], "relaxed_in": "r²SCAN", "starting_structure": "a calculated one from the Alexandria database"}, "values": {"plasma_frequency_eV": 3.63, "rms_fermi_velocity_1e5_m_per_s": 5.74, "resistivity_times_mean_free_path_1e-16_ohm_m2": 24.3, "lowest_plasma_frequency_eV": 3.43, "highest_plasma_frequency_eV": 4.0, "resistivity_times_mean_free_path_along_best_axis_1e-16_ohm_m2": 20.0, "resistivity_times_mean_free_path_along_worst_axis_1e-16_ohm_m2": 27.2}, "ground_state": {"method": "r²SCAN", "program": "dft", "energy_above_hull_meV_per_atom": 0, "magnetic_order": "none"}, "notes_on_the_results": {"notes": ["The plasma frequency is 3.43 eV in the ab plane and 4.00 along c, with a root mean square of 3.63. On their own k-mesh, these sums have 0.21 states per eV and atom at the Fermi level.", "The resistivity times λ is 27.2 × 10⁻¹⁶ Ω m² in the ab plane and 20.0 along c, with a harmonic mean of 24.3."]}, "run_times": {"this_property": ["r²SCAN single point with band energies, 2 runs (8 atoms, 392 k-points): 13 s (bands at 75 k-points) and 24 s (bands at 180 k-points) on 4 vCPUs (AMD EPYC).", "r²SCAN single point with band energies (8 atoms, 392 k-points, bands at 320 k-points): 14 s on 16 vCPUs (AMD EPYC).", "BoltzTraP2, band interpolation and Boltzmann transport, 2 runs (8 atoms, 7 bands): 12 s (75 irreducible k-points) and 12 s (180 irreducible k-points) on 4 vCPUs (AMD EPYC).", "Together these used 7.8 vCPU-minutes."]}}